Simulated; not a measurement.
{"series": "the step X–H + H′₂ → X–H′ + HH′ (X is the site's own atom), at the dangling bonds in a stack of SiO₂ on strained Si₀.₇₅Ge₀.₂₅(110)", "what_changes": "the site", "about": "These values are gathered from the members' own records, and the series may have further members that aren't given here. A pair of members is compared in the methods that have both. The methods disagree on it if two put it in opposite orders, each by more than any stated margin, and it's otherwise too close to tell if one is within that margin. Signs are counted likewise. A percentage is null where the mean size is within the margin. Agreement between methods doesn't show that they're right.", "quantities": [{"quantity": "the barrier from the start, in eV", "methods_and_checks": ["Plane-wave PAW DFT, with waves that fade out about a cutoff of 510 eV and end at 561, the one k-point (¼, ¼, ¼) and 0.01 eV of Gaussian smearing. A learned potential proposed each route, and r²SCAN and HSE06 each relaxed its ends and its elastic band, unless a member's note says otherwise. The other hybrids are single points on HSE06's path, and the other functionals on r²SCAN's. Each member has its own lowest route, so the partner atoms can differ, as well as what the series changes. A route has a start and an end. Each is this route's own local minimum, with the reactants or the products side by side, and their lowest form can lie well under it. Against 10 measured activation energies of H₂'s reaction with dangling bonds and of the H's loss, with zero-point terms, HSE06 was 0.35 eV off on average (16% of their size). That missed our marks, but beat predicting no change between like cases. The others' mean misses were: HISS 0.36 eV (17%), r²SCAN 0.39 eV (18%). At the Si and Ge of a channel, its barriers counted from H₂ in the gas were on average 0.33 eV too low (21%), and its energies to free an H atom 0.48 eV too high (18%). Some of the measured barriers count from H₂ dissolved in the oxide, which could move that first error by 0.1 eV (6%) either way. Those are all in Si, SiGe, SiC or SiO₂, and no other material's, passivant's or step's energy was checked."], "members": [{"member": "a dangling bond on O, backed by one Si, at H129, 5.7 Å into the amorphous SiO₂ from interface 1, strained Si₀.₇₅Ge₀.₂₅(110) under SiO₂", "HSE06": 2.8, "HISS": 3.0, "r²SCAN": 2.73, "r²SCAN+rVV10": 2.72, "RPBE": 2.66}, {"member": "a dangling bond on Si, backed by three O, at H127, 4.3 Å into the amorphous SiO₂ from interface 2, strained Si₀.₇₅Ge₀.₂₅(110) under SiO₂", "HSE06": 2.56, "HISS": 2.73, "r²SCAN": 2.5, "r²SCAN+rVV10": 2.5, "RPBE": 2.47}, {"member": "a dangling bond on Si, backed by three Si (a centre of the Pb family), at H121, 0.9 Å into the Si₀.₇₅Ge₀.₂₅ from interface 1, strained Si₀.₇₅Ge₀.₂₅(110) under SiO₂", "HSE06": 2.63, "HISS": 2.82, "r²SCAN": 2.61, "r²SCAN+rVV10": 2.61, "RPBE": 2.54}, {"member": "a dangling bond on Si, backed by three Si (a centre of the Pb family), at H124, 0.7 Å into the Si₀.₇₅Ge₀.₂₅ from interface 2, strained Si₀.₇₅Ge₀.₂₅(110) under SiO₂", "HSE06": 2.43, "HISS": 2.65, "r²SCAN": 2.4, "r²SCAN+rVV10": 2.39, "RPBE": 2.22}, {"member": "a dangling bond on Si, backed by two O and one Si, at H123, 1.4 Å into the amorphous SiO₂ from interface 1, strained Si₀.₇₅Ge₀.₂₅(110) under SiO₂", "HSE06": 1.98, "HISS": 2.18, "r²SCAN": 1.93, "r²SCAN+rVV10": 1.93, "RPBE": 1.81}], "agreement": {"margin": 0.05, "all methods": {"on_each_member's_sign": {"agree": 5, "disagree": 0}, "on_each_pair's_order": {"agree": 10, "disagree": 0}}, "HISS against HSE06": {"on_each_member's_sign": {"agree": 5, "disagree": 0}, "on_each_pair's_order": {"agree": 10, "disagree": 0}, "mean_difference": 0.196, "mean_absolute_difference_as_percent_of_the_mean_size": 7.9, "mean_absolute_difference_in_changes_between_members_as_percent_of_their_mean_size": 6.0}, "r²SCAN against HSE06": {"on_each_member's_sign": {"agree": 5, "disagree": 0}, "on_each_pair's_order": {"agree": 10, "disagree": 0}, "mean_difference": -0.046, "mean_absolute_difference_as_percent_of_the_mean_size": 1.9, "mean_absolute_difference_in_changes_between_members_as_percent_of_their_mean_size": 7.1}, "r²SCAN+rVV10 against HSE06": {"on_each_member's_sign": {"agree": 5, "disagree": 0}, "on_each_pair's_order": {"agree": 10, "disagree": 0}, "mean_difference": -0.05, "mean_absolute_difference_as_percent_of_the_mean_size": 2.0, "mean_absolute_difference_in_changes_between_members_as_percent_of_their_mean_size": 7.6}, "RPBE against HSE06": {"on_each_member's_sign": {"agree": 5, "disagree": 0}, "on_each_pair's_order": {"agree": 10, "disagree": 0}, "mean_difference": -0.14, "mean_absolute_difference_as_percent_of_the_mean_size": 5.6, "mean_absolute_difference_in_changes_between_members_as_percent_of_their_mean_size": 17.4}}}, {"quantity": "the reverse barrier, in eV", "methods_and_checks": ["Plane-wave PAW DFT, with waves that fade out about a cutoff of 510 eV and end at 561, the one k-point (¼, ¼, ¼) and 0.01 eV of Gaussian smearing. A learned potential proposed each route, and r²SCAN and HSE06 each relaxed its ends and its elastic band, unless a member's note says otherwise. The other hybrids are single points on HSE06's path, and the other functionals on r²SCAN's. Each member has its own lowest route, so the partner atoms can differ, as well as what the series changes. A route has a start and an end. Each is this route's own local minimum, with the reactants or the products side by side, and their lowest form can lie well under it. Against 10 measured activation energies of H₂'s reaction with dangling bonds and of the H's loss, with zero-point terms, HSE06 was 0.35 eV off on average (16% of their size). That missed our marks, but beat predicting no change between like cases. The others' mean misses were: HISS 0.36 eV (17%), r²SCAN 0.39 eV (18%). At the Si and Ge of a channel, its barriers counted from H₂ in the gas were on average 0.33 eV too low (21%), and its energies to free an H atom 0.48 eV too high (18%). Some of the measured barriers count from H₂ dissolved in the oxide, which could move that first error by 0.1 eV (6%) either way. Those are all in Si, SiGe, SiC or SiO₂, and no other material's, passivant's or step's energy was checked."], "members": [{"member": "a dangling bond on O, backed by one Si, at H129, 5.7 Å into the amorphous SiO₂ from interface 1, strained Si₀.₇₅Ge₀.₂₅(110) under SiO₂", "HSE06": 2.8, "HISS": 3.0, "r²SCAN": 2.73, "r²SCAN+rVV10": 2.72, "RPBE": 2.66}, {"member": "a dangling bond on Si, backed by three O, at H127, 4.3 Å into the amorphous SiO₂ from interface 2, strained Si₀.₇₅Ge₀.₂₅(110) under SiO₂", "HSE06": 2.45, "HISS": 2.63, "r²SCAN": 2.41, "r²SCAN+rVV10": 2.41, "RPBE": 2.32}, {"member": "a dangling bond on Si, backed by three Si (a centre of the Pb family), at H121, 0.9 Å into the Si₀.₇₅Ge₀.₂₅ from interface 1, strained Si₀.₇₅Ge₀.₂₅(110) under SiO₂", "HSE06": 2.62, "HISS": 2.81, "r²SCAN": 2.59, "r²SCAN+rVV10": 2.59, "RPBE": 2.49}, {"member": "a dangling bond on Si, backed by three Si (a centre of the Pb family), at H124, 0.7 Å into the Si₀.₇₅Ge₀.₂₅ from interface 2, strained Si₀.₇₅Ge₀.₂₅(110) under SiO₂", "HSE06": 2.43, "HISS": 2.65, "r²SCAN": 2.4, "r²SCAN+rVV10": 2.39, "RPBE": 2.22}, {"member": "a dangling bond on Si, backed by two O and one Si, at H123, 1.4 Å into the amorphous SiO₂ from interface 1, strained Si₀.₇₅Ge₀.₂₅(110) under SiO₂", "HSE06": 2.41, "HISS": 2.57, "r²SCAN": 2.37, "r²SCAN+rVV10": 2.36, "RPBE": 2.4}], "agreement": {"margin": 0.05, "all methods": {"on_each_member's_sign": {"agree": 5, "disagree": 0}, "on_each_pair's_order": {"agree": 7, "disagree": 2, "too_close_to_tell": 1}}, "HISS against HSE06": {"on_each_member's_sign": {"agree": 5, "disagree": 0}, "on_each_pair's_order": {"agree": 7, "disagree": 0, "too_close_to_tell": 3}, "mean_difference": 0.19, "mean_absolute_difference_as_percent_of_the_mean_size": 7.5, "mean_absolute_difference_in_changes_between_members_as_percent_of_their_mean_size": 14.4}, "r²SCAN against HSE06": {"on_each_member's_sign": {"agree": 5, "disagree": 0}, "on_each_pair's_order": {"agree": 7, "disagree": 0, "too_close_to_tell": 3}, "mean_difference": -0.042, "mean_absolute_difference_as_percent_of_the_mean_size": 1.7, "mean_absolute_difference_in_changes_between_members_as_percent_of_their_mean_size": 9.3}, "r²SCAN+rVV10 against HSE06": {"on_each_member's_sign": {"agree": 5, "disagree": 0}, "on_each_pair's_order": {"agree": 7, "disagree": 0, "too_close_to_tell": 3}, "mean_difference": -0.048, "mean_absolute_difference_as_percent_of_the_mean_size": 1.9, "mean_absolute_difference_in_changes_between_members_as_percent_of_their_mean_size": 11.3}, "RPBE against HSE06": {"on_each_member's_sign": {"agree": 5, "disagree": 0}, "on_each_pair's_order": {"agree": 7, "disagree": 0, "too_close_to_tell": 3}, "mean_difference": -0.124, "mean_absolute_difference_as_percent_of_the_mean_size": 4.9, "mean_absolute_difference_in_changes_between_members_as_percent_of_their_mean_size": 42.3}}}, {"quantity": "the reaction energy, in eV", "methods_and_checks": ["Plane-wave PAW DFT, with waves that fade out about a cutoff of 510 eV and end at 561, the one k-point (¼, ¼, ¼) and 0.01 eV of Gaussian smearing. A learned potential proposed each route, and r²SCAN and HSE06 each relaxed its ends and its elastic band, unless a member's note says otherwise. The other hybrids are single points on HSE06's path, and the other functionals on r²SCAN's. Each member has its own lowest route, so the partner atoms can differ, as well as what the series changes. A route has a start and an end. Each is this route's own local minimum, with the reactants or the products side by side, and their lowest form can lie well under it. Against 10 measured activation energies of H₂'s reaction with dangling bonds and of the H's loss, with zero-point terms, HSE06 was 0.35 eV off on average (16% of their size). That missed our marks, but beat predicting no change between like cases. The others' mean misses were: HISS 0.36 eV (17%), r²SCAN 0.39 eV (18%). At the Si and Ge of a channel, its barriers counted from H₂ in the gas were on average 0.33 eV too low (21%), and its energies to free an H atom 0.48 eV too high (18%). Some of the measured barriers count from H₂ dissolved in the oxide, which could move that first error by 0.1 eV (6%) either way. Those are all in Si, SiGe, SiC or SiO₂, and no other material's, passivant's or step's energy was checked."], "members": [{"member": "a dangling bond on O, backed by one Si, at H129, 5.7 Å into the amorphous SiO₂ from interface 1, strained Si₀.₇₅Ge₀.₂₅(110) under SiO₂", "HSE06": 0.0, "HISS": 0.0, "r²SCAN": 0.0, "r²SCAN+rVV10": 0.0, "RPBE": 0.0}, {"member": "a dangling bond on Si, backed by three O, at H127, 4.3 Å into the amorphous SiO₂ from interface 2, strained Si₀.₇₅Ge₀.₂₅(110) under SiO₂", "HSE06": 0.11, "HISS": 0.1, "r²SCAN": 0.09, "r²SCAN+rVV10": 0.09, "RPBE": 0.15}, {"member": "a dangling bond on Si, backed by three Si (a centre of the Pb family), at H121, 0.9 Å into the Si₀.₇₅Ge₀.₂₅ from interface 1, strained Si₀.₇₅Ge₀.₂₅(110) under SiO₂", "HSE06": 0.01, "HISS": 0.01, "r²SCAN": 0.02, "r²SCAN+rVV10": 0.02, "RPBE": 0.04}, {"member": "a dangling bond on Si, backed by three Si (a centre of the Pb family), at H124, 0.7 Å into the Si₀.₇₅Ge₀.₂₅ from interface 2, strained Si₀.₇₅Ge₀.₂₅(110) under SiO₂", "HSE06": 0.0, "HISS": 0.0, "r²SCAN": 0.0, "r²SCAN+rVV10": 0.0, "RPBE": 0.0}, {"member": "a dangling bond on Si, backed by two O and one Si, at H123, 1.4 Å into the amorphous SiO₂ from interface 1, strained Si₀.₇₅Ge₀.₂₅(110) under SiO₂", "HSE06": -0.43, "HISS": -0.39, "r²SCAN": -0.44, "r²SCAN+rVV10": -0.43, "RPBE": -0.59}], "agreement": {"margin": 0.05, "all methods": {"on_each_member's_sign": {"agree": 2, "disagree": 0, "too_close_to_tell": 3}, "on_each_pair's_order": {"agree": 7, "disagree": 0, "too_close_to_tell": 3}}, "HISS against HSE06": {"on_each_member's_sign": {"agree": 2, "disagree": 0, "too_close_to_tell": 3}, "on_each_pair's_order": {"agree": 7, "disagree": 0, "too_close_to_tell": 3}, "mean_difference": 0.006, "mean_absolute_difference_as_percent_of_the_mean_size": 9.1, "mean_absolute_difference_in_changes_between_members_as_percent_of_their_mean_size": 9.2}, "r²SCAN against HSE06": {"on_each_member's_sign": {"agree": 2, "disagree": 0, "too_close_to_tell": 3}, "on_each_pair's_order": {"agree": 7, "disagree": 0, "too_close_to_tell": 3}, "mean_difference": -0.004, "mean_absolute_difference_as_percent_of_the_mean_size": 7.3, "mean_absolute_difference_in_changes_between_members_as_percent_of_their_mean_size": 6.4}, "r²SCAN+rVV10 against HSE06": {"on_each_member's_sign": {"agree": 2, "disagree": 0, "too_close_to_tell": 3}, "on_each_pair's_order": {"agree": 7, "disagree": 0, "too_close_to_tell": 3}, "mean_difference": -0.002, "mean_absolute_difference_as_percent_of_the_mean_size": 5.5, "mean_absolute_difference_in_changes_between_members_as_percent_of_their_mean_size": 5.5}, "RPBE against HSE06": {"on_each_member's_sign": {"agree": 2, "disagree": 0, "too_close_to_tell": 3}, "on_each_pair's_order": {"agree": 7, "disagree": 0, "too_close_to_tell": 3}, "mean_difference": -0.018, "mean_absolute_difference_as_percent_of_the_mean_size": 41.8, "mean_absolute_difference_in_changes_between_members_as_percent_of_their_mean_size": 39.4}}}, {"quantity": "the top's height over the separated reactants, with the site neutral, any molecule in the gas and any carrier at the band edge of Si₀.₇₅Ge₀.₂₅, in eV", "methods_and_checks": ["Plane-wave PAW DFT, with waves that fade out about a cutoff of 510 eV and end at 561, the one k-point (¼, ¼, ¼) and 0.01 eV of Gaussian smearing. A learned potential proposed each route, and r²SCAN and HSE06 each relaxed its ends and its elastic band, unless a member's note says otherwise. The other hybrids are single points on HSE06's path, and the other functionals on r²SCAN's. Each member has its own lowest route, so the partner atoms can differ, as well as what the series changes. A route has a start and an end. Each is this route's own local minimum, with the reactants or the products side by side, and their lowest form can lie well under it. Against 10 measured activation energies of H₂'s reaction with dangling bonds and of the H's loss, with zero-point terms, HSE06 was 0.35 eV off on average (16% of their size). That missed our marks, but beat predicting no change between like cases. The others' mean misses were: HISS 0.36 eV (17%), r²SCAN 0.39 eV (18%). At the Si and Ge of a channel, its barriers counted from H₂ in the gas were on average 0.33 eV too low (21%), and its energies to free an H atom 0.48 eV too high (18%). Some of the measured barriers count from H₂ dissolved in the oxide, which could move that first error by 0.1 eV (6%) either way. Those are all in Si, SiGe, SiC or SiO₂, and no other material's, passivant's or step's energy was checked."], "members": [{"member": "a dangling bond on O, backed by one Si, at H129, 5.7 Å into the amorphous SiO₂ from interface 1, strained Si₀.₇₅Ge₀.₂₅(110) under SiO₂", "HSE06": 2.89, "HISS": 3.05, "r²SCAN": 2.76, "r²SCAN+rVV10": 2.66, "RPBE": 2.95}, {"member": "a dangling bond on Si, backed by three O, at H127, 4.3 Å into the amorphous SiO₂ from interface 2, strained Si₀.₇₅Ge₀.₂₅(110) under SiO₂", "HSE06": 2.73, "HISS": 2.86, "r²SCAN": 2.62, "r²SCAN+rVV10": 2.51, "RPBE": 2.87}, {"member": "a dangling bond on Si, backed by three Si (a centre of the Pb family), at H121, 0.9 Å into the Si₀.₇₅Ge₀.₂₅ from interface 1, strained Si₀.₇₅Ge₀.₂₅(110) under SiO₂", "HSE06": 2.74, "HISS": 2.9, "r²SCAN": 2.63, "r²SCAN+rVV10": 2.53, "RPBE": 2.83}, {"member": "a dangling bond on Si, backed by three Si (a centre of the Pb family), at H124, 0.7 Å into the Si₀.₇₅Ge₀.₂₅ from interface 2, strained Si₀.₇₅Ge₀.₂₅(110) under SiO₂", "HSE06": 3.08, "HISS": 3.23, "r²SCAN": 2.99, "r²SCAN+rVV10": 2.89, "RPBE": 3.23}, {"member": "a dangling bond on Si, backed by two O and one Si, at H123, 1.4 Å into the amorphous SiO₂ from interface 1, strained Si₀.₇₅Ge₀.₂₅(110) under SiO₂", "HSE06": 2.5, "HISS": 2.63, "r²SCAN": 2.4, "r²SCAN+rVV10": 2.3, "RPBE": 2.68}], "agreement": {"margin": 0.05, "all methods": {"on_each_member's_sign": {"agree": 5, "disagree": 0}, "on_each_pair's_order": {"agree": 9, "disagree": 0, "too_close_to_tell": 1}}, "HISS against HSE06": {"on_each_member's_sign": {"agree": 5, "disagree": 0}, "on_each_pair's_order": {"agree": 9, "disagree": 0, "too_close_to_tell": 1}, "mean_difference": 0.146, "mean_absolute_difference_as_percent_of_the_mean_size": 5.2, "mean_absolute_difference_in_changes_between_members_as_percent_of_their_mean_size": 6.8}, "r²SCAN against HSE06": {"on_each_member's_sign": {"agree": 5, "disagree": 0}, "on_each_pair's_order": {"agree": 9, "disagree": 0, "too_close_to_tell": 1}, "mean_difference": -0.108, "mean_absolute_difference_as_percent_of_the_mean_size": 3.9, "mean_absolute_difference_in_changes_between_members_as_percent_of_their_mean_size": 6.8}, "r²SCAN+rVV10 against HSE06": {"on_each_member's_sign": {"agree": 5, "disagree": 0}, "on_each_pair's_order": {"agree": 9, "disagree": 0, "too_close_to_tell": 1}, "mean_difference": -0.21, "mean_absolute_difference_as_percent_of_the_mean_size": 7.5, "mean_absolute_difference_in_changes_between_members_as_percent_of_their_mean_size": 7.6}, "RPBE against HSE06": {"on_each_member's_sign": {"agree": 5, "disagree": 0}, "on_each_pair's_order": {"agree": 9, "disagree": 0, "too_close_to_tell": 1}, "mean_difference": 0.124, "mean_absolute_difference_as_percent_of_the_mean_size": 4.4, "mean_absolute_difference_in_changes_between_members_as_percent_of_their_mean_size": 22.7}}}]}